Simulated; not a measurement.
{"formula": "CaRuF6", "space_group": "P312", "property": "Bader charges", "method": {"name": "r²SCAN, with Bader's analysis of the density", "program": "our DFT code", "known_error": "In our tests on over 100 crystals, our DFT code's and VASP's mean charges of an element differed by 0.01 e in the median, and by about 0.3 e at most, in perchlorates, where our DFT code's match a calculation with all the electrons."}, "notes": ["A Bader charge is not an oxidation state: in a salt it's usually smaller, and in an alloy it also counts how the atoms share the space.", "Our own script averages the atoms' charges, and gives any maximum of the density on a bond between two like atoms of a non-metal or metalloid to those atoms.", "The remaining notes are on the crystal's structure and ground state.", "r²SCAN can choose the wrong magnetic order, or give one to a crystal that really has none."], "caution": "The crystal's structure or ground state is in some doubt; see the notes after the results.", "structure": {"cell": {"a": 5.152, "c": 5.043}, "sites": [["Ca", "1a", 0, 0, 0], ["Ru", "1d", "1/3", "2/3", 0.5], ["F", "6l", 0.0351, 0.366, 0.2721]], "relaxed_in": "r²SCAN", "starting_structure": "a calculated one from the Alexandria database"}, "values": {"mean_charges_e": {"Ca": 1.72, "Ru": 2.25, "F": -0.66}, "mean_basin_volumes_Å3": {"Ca": 12.1, "Ru": 10.5, "F": 15.4}}, "ground_state": {"method": "r²SCAN", "program": "our DFT code", "energy_above_hull_meV_per_atom": 0, "magnetic_order": "antiferromagnetic", "kind_of_order_is_decided_in_this_method": false}, "notes_on_the_results": {"notes": ["The remaining notes are on the crystal's structure and ground state.", "The magnetic order is undecided, since the lowest states are too close to rank with confidence.", "In its magnetic order, a distortion strains the crystal by up to 0.9% and shifts atoms by up to 0.03 Å, which is averaged out in the structure that is given.", "Without a U, the gap in r²SCAN of a compound with moments on an open d shell can be several times too narrow.", "The ground state leaves out spin–orbit coupling, which is strong on Ru, and can change or remove the moments, and with them the order and any gap."]}, "run_times": {"this_property": ["Our DFT code, r²SCAN single point with Bader charges (32 atoms, 128 k-points, spin-polarised): 3.2 min on 16 vCPUs (AMD EPYC)."]}}